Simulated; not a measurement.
{"formula": "Mo3Sb7", "space_group": "Im-3m", "property": "Mössbauer parameters", "of": {"nucleus": "121Sb"}, "method": {"name": "r²SCAN", "program": "dft", "known_error": "In our tests its isomer shifts missed 16 measured ones by 0.5 mm/s on average, and its quadrupole couplings missed 83 measured ones of various elements, three of them Sb's, by 10% in the median."}, "notes": ["The parameters are for atoms at rest. Velocities are for the γ ray of 37.13 keV. The coupling is eQVzz, for the ground level's tabulated quadrupole moment Q of −543 mb (Stone, IAEA, INDC(NDS)-0833, 2021). A site's number counts its element's sites in the structure's order.", "The isomer shift is against InSb, from the density at the nucleus by a straight line that is fitted to the measured shifts of 16 sites. In our tests that line put InSb itself at +0.47 mm/s, and not at zero. How well it ranks similar crystals hasn't been tested.", "Spin–orbit coupling is left out, which can move the gradients at and beside Sb. In our tests it moved some heavy elements' by next to nothing, and Bi's in Bi₂Se₃ by over half."], "values": {"sites": {"Sb1": {"isomer_shift_mm_per_s": -0.1, "quadrupole_coupling_mm_per_s": 3.2, "Vzz_1e21_V_per_m2": -7.3, "asymmetry": 0, "Vzz_axis": "along ⟨100⟩"}, "Sb2": {"isomer_shift_mm_per_s": -0.44, "quadrupole_coupling_mm_per_s": -10.93, "Vzz_1e21_V_per_m2": 24.9, "asymmetry": 0, "Vzz_axis": "along ⟨111⟩ (towards a neighbouring Sb)"}}, "mean_isomer_shift_mm_per_s": -0.3}, "structure": {"cell": {"a": 9.62}, "sites": [["Mo", "12e", 0.342, 0, 0], ["Sb", "12d", 0.25, 0, 0.5], ["Sb", "16f", 0.1607, 0.1607, 0.1607]], "relaxed_in": "r²SCAN", "starting_structure": "a calculated one from the Materials Project"}, "ground_state": {"method": "r²SCAN", "program": "dft", "energy_above_hull_meV_per_atom": 1, "magnetic_order": "none"}, "notes_on_the_results": {"notes": ["By Löwdin's projections, Sb1's valence shell holds 1.65 s and 3.31 p electrons, of which the p orbital along the axis of Vzz holds 1.12 electrons, and the two across it 1.10 each on average; Sb2's valence shell holds 1.62 s and 3.19 p electrons, of which the p orbital along the axis of Vzz holds 0.95 electrons, and the two across it 1.12 each on average. These counts move charge from anions to cations, so they compare only between sites with like neighbours, and to about 0.03 electron. In our tests an imbalance of under 0.2 electron followed the gradient poorly. In a few test crystals an s electron was worth about −19 mm/s of shift, and a p electron +1."]}, "run_times": {"this_property": ["r²SCAN single point with electric field gradients (20 atoms, 8×8×8 k-mesh): 11 s on 16 vCPUs (AMD EPYC).", "r²SCAN single point with electric field gradients (20 atoms, 6×6×6 k-mesh): 20 s on 4 vCPUs (AMD EPYC).", "r²SCAN single point (20 atoms, 6×6×6 k-mesh): 34 s on 4 vCPUs (AMD EPYC).", "Together these used 6.5 vCPU-minutes."]}}